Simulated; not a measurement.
{"material": "amorphous Al₀.₈Sc₀.₂O₁.₅ on GaAs", "family": "amorphous insulators on silicon, germanium and other cubic channels", "design": {"channel": "GaAs", "host": "Al", "guest": "Sc", "share": 0.2, "nitrogen": 0}, "what": "one periodic stack of amorphous Al₀.₈Sc₀.₂O₁.₅ and GaAs(001), with two interfaces", "formula": "Al48Ga48Sc12As40O102", "method": "A stack is periodic, with two abrupt interfaces on GaAs(001), and has no native oxide, interlayer, hydrogen or fixed charge. Both of the channel's faces end in Ga. The insulator has just enough extra anions to take the electrons of the faces' cut bonds. The insulator was melted and quenched between the faces by the learned potential PET-MAD, with every mass set to 25 u, under restraints that keep the channel whole, its back bonds free of anions, the anions apart and the film unpolarised. Then r²SCAN relaxed it for up to about eight steps at one k-point, with the channel's inner planes held, and lined up the two sides by the potentials at their atoms. The insulator's edges are medians over 6 cells of the glass alone, which PET-MAD quenched and r²SCAN relaxed. They are from PBE0 with 1/ε∞ of exact exchange, in one snapshot of PET-MAD's zero-point and 300 K vibrations. The channel's edges are HSE06's at r²SCAN's lattice, with the valence edge raised as spin–orbit coupling raises r²SCAN's. The code is our DFT code, but for the channel's lattice and spin–orbit shift and the glass's ε∞, which are VASP's.", "check_against_measurements": {"summary": "This method failed its check, against internal photoemission from one group on 12 channels and photoemission from seven groups on silicon. Between channels, a change in the insulator's conduction edge over the channel's valence edge was 0.68 eV off (root mean square), where 0.5 was allowed and predicting no change gives 0.70. A change of insulator was 0.69 eV off for electrons, against 0.64, and 0.87 for holes, against 0.92. Without silica, both were about twice as far off as predicting no change. Against internal photoemission, the conduction edges of insulators other than silica lay 0.5 eV too low on silicon, on average, and 0.5 eV too high on germanium. Barriers for holes were 0.7 eV too high on average, and Al₂O₃'s and HfO₂'s on silicon 0.9 to 2.3 eV too high. Nine of the alloy channels weren't compared, SiGe among them. The channel's gap, which the barrier for electrons subtracts, is unchecked, as are the density, the permittivity and the bonds.", "properties": {}}, "caveats": ["The potential feels no long-range field, and it sets where the ions near the interface end up, and so the interface's dipole. Melting eight pairs again in r²SCAN moved their mean barriers by up to 0.7 eV, and the standard errors leave that out.", "A stack has a gap if r²SCAN gives it over 0.3 eV at its one k-point. The others are averaged in, and the mean is unsound if they are the majority.", "By our own rule, a cell is partly crystallised if its cations' strongest Bragg peak is over half a perfect crystal's. Glassy ones have 0.15 to 0.4 of it, and some lie between.", "The hybrid's gaps of these glasses can miss those of real films by about 2 eV either way. Silica's is 9.9 eV against a measured 8.9 (Afanas'ev and Stesmans, 2000)."], "against_photoemission": "This very pair wasn't compared. In the check's Al₂O₃ on GaAs, the insulator's conduction edge over the channel's valence edge is 0.12 eV below one group's measured value, and the barrier for holes is 1.19 eV above what follows from that group's gap of the insulator. This design may miss by another amount.", "this_stack": {"electron_barrier_ev": 2.466, "hole_barrier_ev": 3.281, "r2scan_gap_at_one_k_point_ev": 1.737}, "mean_of_all_stacks": {"electron_barrier_ev": 2.319, "hole_barrier_ev": 3.432, "percent_with_a_gap": 100.0}, "partly_crystallised": false, "strongest_bragg_peak_of_the_cations": 0.303, "mean_atom_of_the_channel_faces": {"bonds_to_insulator_anions": 2.062, "bonds_to_insulator_cations": 0.438, "bonds_along_the_face": 0.0, "share_with_under_four_bonds": 0.0}, "largest_force_left_ev_angstrom": 0.026, "quench_ps": 13.8, "structure_from_learned_potential": {"lattice_angstrom": [[11.336, 0.0, 0.0], [0.0, 11.336, 0.0], [0.0, 0.0, 31.465]], "sites_fractional": [["Ga", 0.0069, 0.0219, 0.453], ["Ga", 0.2304, 0.2175, 0.4554], ["Ga", 0.9909, 0.4889, 0.4468], ["Ga", 0.271, 0.7748, 0.4555], ["Ga", 0.4661, 0.0036, 0.4572], ["Ga", 0.7889, 0.2747, 0.4491], ["Ga", 0.5262, 0.52, 0.4575], ["Ga", 0.7437, 0.7373, 0.4463], ["As", 0.1332, 0.3705, 0.4084], ["As", 0.3679, 0.1256, 0.4051], ["As", 0.1244, 0.8774, 0.4096], ["As", 0.3812, 0.6291, 0.4101], ["As", 0.6304, 0.3777, 0.4092], ["As", 0.8848, 0.1312, 0.4028], ["As", 0.6197, 0.8867, 0.4105], ["As", 0.882, 0.6287, 0.4033], ["Ga", 0.0084, 0.2546, 0.3593], ["Ga", 0.246, 0.9975, 0.3608], ["Ga", 0.0071, 0.7563, 0.3604], ["Ga", 0.2561, 0.5042, 0.363], ["Ga", 0.5035, 0.2534, 0.3624], ["Ga", 0.7499, 0.0027, 0.3619], ["Ga", 0.5016, 0.7531, 0.3625], ["Ga", 0.7488, 0.4996, 0.3608], ["As", 0.125, 0.125, 0.3153], ["As", 0.375, 0.375, 0.3153], ["As", 0.125, 0.625, 0.3153], ["As", 0.375, 0.875, 0.3153], ["As", 0.625, 0.125, 0.3153], ["As", 0.875, 0.375, 0.3153], ["As", 0.625, 0.625, 0.3153], ["As", 0.875, 0.875, 0.3153], ["Ga", 0.0, 0.0, 0.2702], ["Ga", 0.25, 0.25, 0.2702], ["Ga", 0.0, 0.5, 0.2702], ["Ga", 0.25, 0.75, 0.2702], ["Ga", 0.5, 0.0, 0.2702], ["Ga", 0.75, 0.25, 0.2702], ["Ga", 0.5, 0.5, 0.2702], ["Ga", 0.75, 0.75, 0.2702], ["As", 0.125, 0.375, 0.2252], ["As", 0.375, 0.125, 0.2252], ["As", 0.125, 0.875, 0.2252], ["As", 0.375, 0.625, 0.2252], ["As", 0.625, 0.375, 0.2252], ["As", 0.875, 0.125, 0.2252], ["As", 0.625, 0.875, 0.2252], ["As", 0.875, 0.625, 0.2252], ["Ga", 0.0, 0.25, 0.1801], ["Ga", 0.25, 0.0, 0.1801], ["Ga", 0.0, 0.75, 0.1801], ["Ga", 0.25, 0.5, 0.1801], ["Ga", 0.5, 0.25, 0.1801], ["Ga", 0.75, 0.0, 0.1801], ["Ga", 0.5, 0.75, 0.1801], ["Ga", 0.75, 0.5, 0.1801], ["As", 0.125, 0.125, 0.1351], ["As", 0.375, 0.375, 0.1351], ["As", 0.125, 0.625, 0.1351], ["As", 0.375, 0.875, 0.1351], ["As", 0.625, 0.125, 0.1351], ["As", 0.875, 0.375, 0.1351], ["As", 0.625, 0.625, 0.1351], ["As", 0.875, 0.875, 0.1351], ["Ga", 0.9957, 0.0045, 0.0917], ["Ga", 0.2513, 0.2501, 0.0888], ["Ga", 0.9989, 0.4991, 0.0891], ["Ga", 0.2526, 0.7526, 0.0931], ["Ga", 0.4968, 0.0053, 0.0882], ["Ga", 0.7463, 0.2569, 0.0893], ["Ga", 0.5044, 0.4961, 0.0894], ["Ga", 0.7543, 0.7484, 0.0895], ["As", 0.1239, 0.3749, 0.0424], ["As", 0.3776, 0.1351, 0.0391], ["As", 0.1355, 0.8865, 0.0523], ["As", 0.3796, 0.6346, 0.0486], ["As", 0.6331, 0.3811, 0.0407], ["As", 0.8721, 0.1322, 0.0458], ["As", 0.6268, 0.8784, 0.0454], ["As", 0.8824, 0.6255, 0.0429], ["Ga", 0.0078, 0.2329, 0.9985], ["Ga", 0.2237, 0.0234, 0.002], ["Ga", 0.0148, 0.7671, 0.0084], ["Ga", 0.2734, 0.4944, 0.0071], ["Ga", 0.488, 0.2811, 0.9935], ["Ga", 0.7744, 0.9814, 0.0038], ["Ga", 0.5256, 0.7318, 0.0032], ["Ga", 0.7423, 0.5266, 0.9941], ["O", 0.6974, 0.4232, 0.6225], ["O", 0.476, 0.7771, 0.949], ["O", 0.4595, 0.634, 0.5084], ["O", 0.0446, 0.007, 0.6992], ["O", 0.0359, 0.2904, 0.7548], ["O", 0.4897, 0.4057, 0.5035], ["Sc", 0.1436, 0.6172, 0.7358], ["Al", 0.7167, 0.2912, 0.5928], ["Sc", 0.1125, 0.0394, 0.5419], ["O", 0.2102, 0.3247, 0.8196], ["O", 0.4616, 0.1162, 0.6395], ["Al", 0.383, 0.3921, 0.614], ["O", 0.8353, 0.1462, 0.7288], ["O", 0.8794, 0.3426, 0.6999], ["O", 0.8278, 0.6395, 0.6276], ["O", 0.173, 0.2852, 0.9174], ["O", 0.4269, 0.0073, 0.5693], ["Sc", 0.1316, 0.5244, 0.6342], ["Al", 0.8756, 0.2868, 0.7532], ["O", 0.4931, 0.6368, 0.6591], ["O", 0.1068, 0.1485, 0.8614], ["Al", 0.1048, 0.0723, 0.6523], ["O", 0.0128, 0.9898, 0.9106], ["O", 0.4435, 0.3585, 0.6628], ["O", 0.5297, 0.8488, 0.5312], ["Sc", 0.1681, 0.8566, 0.9072], ["O", 0.9561, 0.2554, 0.9412], ["Al", 0.4979, 0.1559, 0.8989], ["O", 0.4773, 0.2865, 0.9321], ["O", 0.4463, 0.5161, 0.5879], ["Al", 0.4027, 0.1442, 0.7711], ["O", 0.7381, 0.5443, 0.7002], ["O", 0.0333, 0.5343, 0.5013], ["O", 0.7666, 0.635, 0.7804], ["Sc", 0.9818, 0.2611, 0.6022], ["O", 0.2558, 0.0366, 0.6434], ["Sc", 0.992, 0.9911, 0.8429], ["O", 0.4539, 0.0014, 0.7884], ["O", 0.6332, 0.1105, 0.8783], ["Al", 0.3455, 0.1179, 0.5979], ["Al", 0.4074, 0.9092, 0.9329], ["Al", 0.7954, 0.6898, 0.5751], ["Al", 0.8387, 0.4864, 0.6081], ["O", 0.5355, 0.7263, 0.7636], ["O", 0.3798, 0.763, 0.5879], ["O", 0.1378, 0.8988, 0.8401], ["O", 0.7635, 0.3543, 0.7801], ["Al", 0.4071, 0.511, 0.5331], ["O", 0.8577, 0.5555, 0.5561], ["Al", 0.5897, 0.6931, 0.9194], ["Sc", 0.3131, 0.9629, 0.8273], ["Al", 0.1675, 0.4415, 0.9149], ["O", 0.4888, 0.2674, 0.7781], ["O", 0.7797, 0.9866, 0.9442], ["Al", 0.1556, 0.5924, 0.5279], ["Al", 0.5732, 0.9403, 0.5745], ["O", 0.7535, 0.7897, 0.504], ["O", 0.8455, 0.3411, 0.567], ["O", 0.494, 0.5558, 0.9081], ["O", 0.2579, 0.4729, 0.532], ["Sc", 0.5979, 0.4593, 0.679], ["O", 0.0253, 0.5022, 0.9141], ["O", 0.635, 0.2715, 0.6928], ["O", 0.7028, 0.0045, 0.5483], ["O", 0.6487, 0.6236, 0.4717], ["O", 0.2532, 0.1167, 0.7879], ["O", 0.6636, 0.6384, 0.8688], ["Al", 0.4019, 0.4448, 0.9298], ["O", 0.6156, 0.985, 0.704], ["Sc", 0.1976, 0.7782, 0.6056], ["O", 0.2293, 0.3971, 0.6105], ["O", 0.1254, 0.109, 0.4804], ["O", 0.8732, 0.3824, 0.8637], ["Al", 0.0362, 0.3407, 0.697], ["Al", 0.6895, 0.8882, 0.6702], ["O", 0.6425, 0.6461, 0.9725], ["Al", 0.6009, 0.3711, 0.7794], ["O", 0.6122, 0.2394, 0.5566], ["O", 0.3226, 0.6461, 0.7329], ["Sc", 0.8959, 0.7548, 0.7841], ["O", 0.3018, 0.4277, 0.8806], ["O", 0.9521, 0.9725, 0.5074], ["O", 0.3647, 0.1481, 0.8696], ["O", 0.7052, 0.758, 0.7024], ["O", 0.1241, 0.6337, 0.5816], ["O", 0.232, 0.6742, 0.6584], ["O", 0.0583, 0.3338, 0.5485], ["O", 0.417, 0.5571, 0.8201], ["Al", 0.3855, 0.013, 0.6746], ["O", 0.6149, 0.878, 0.6218], ["Al", 0.5417, 0.5443, 0.8546], ["Al", 0.1219, 0.2029, 0.7946], ["Al", 0.4989, 0.6644, 0.6031], ["O", 0.3935, 0.2721, 0.5768], ["O", 0.801, 0.2001, 0.6285], ["Al", 0.2429, 0.2426, 0.8678], ["O", 0.9756, 0.4316, 0.6283], ["O", 0.3033, 0.257, 0.5054], ["O", 0.2553, 0.5205, 0.9496], ["O", 0.217, 0.7126, 0.5037], ["O", 0.9008, 0.8807, 0.9964], ["O", 0.056, 0.8485, 0.64], ["Al", 0.9893, 0.6487, 0.893], ["Al", 0.8201, 0.9139, 0.5271], ["O", 0.1152, 0.4737, 0.6989], ["O", 0.3965, 0.8659, 0.6942], ["O", 0.071, 0.2244, 0.6608], ["O", 0.5673, 0.4914, 0.7439], ["Al", 0.3696, 0.7072, 0.6839], ["O", 0.8658, 0.8342, 0.5736], ["Al", 0.3678, 0.8717, 0.5417], ["O", 0.2723, 0.9297, 0.9587], ["O", 0.5102, 0.0236, 0.9356], ["Al", 0.3966, 0.6721, 0.7813], ["O", 0.0019, 0.0927, 0.7902], ["O", 0.196, 0.573, 0.8003], ["Al", 0.4931, 0.2185, 0.681], ["O", 0.3135, 0.7866, 0.8052], ["O", 0.8449, 0.9074, 0.6596], ["Al", 0.6609, 0.1325, 0.5202], ["O", 0.8827, 0.3892, 0.4757], ["O", 0.5197, 0.1262, 0.4953], ["Sc", 0.5229, 0.8983, 0.7438], ["Al", 0.6546, 0.6312, 0.7416], ["Al", 0.0678, 0.1556, 0.9191], ["O", 0.6561, 0.8341, 0.8967], ["O", 0.8773, 0.7535, 0.9135], ["Al", 0.7806, 0.7554, 0.868], ["Al", 0.2177, 0.3195, 0.5528], ["Al", 0.6544, 0.9874, 0.9099], ["O", 0.3555, 0.9021, 0.483], ["O", 0.6366, 0.6735, 0.571], ["O", 0.0623, 0.7818, 0.9524], ["O", 0.413, 0.4245, 0.9876], ["O", 0.1115, 0.1186, 0.975], ["O", 0.8576, 0.8675, 0.8357], ["Al", 0.9726, 0.8577, 0.6929], ["O", 0.0698, 0.7366, 0.7772], ["O", 0.901, 0.8959, 0.7442], ["Al", 0.9439, 0.042, 0.7416], ["O", 0.8017, 0.4513, 0.9504], ["O", 0.8948, 0.6385, 0.8474], ["O", 0.616, 0.4307, 0.8317], ["Al", 0.9344, 0.9152, 0.6142], ["O", 0.961, 0.7009, 0.7034], ["Al", 0.8206, 0.6619, 0.6823], ["Al", 0.4595, 0.2588, 0.523], ["Al", 0.9175, 0.8869, 0.9401], ["Sc", 0.79, 0.4895, 0.828], ["Al", 0.2828, 0.4665, 0.8249], ["Al", 0.9026, 0.3909, 0.9167], ["Al", 0.7806, 0.2272, 0.6827], ["Al", 0.5954, 0.7124, 0.5168], ["O", 0.4036, 0.1255, 0.7147], ["O", 0.0077, 0.053, 0.6028], ["O", 0.13, 0.698, 0.8752], ["O", 0.3385, 0.8871, 0.8842], ["O", 0.7775, 0.167, 0.4904], ["O", 0.2129, 0.9075, 0.5578], ["Al", 0.1691, 0.7319, 0.8206], ["O", 0.2024, 0.1641, 0.5748], ["Al", 0.9333, 0.4286, 0.5287]]}, "structure_after_r2scan": {"lattice_angstrom": [[11.336, 0.0, 0.0], [0.0, 11.336, 0.0], [0.0, 0.0, 31.465]], "sites_fractional": [["Ga", 0.9978, 0.0143, 0.4515], ["Ga", 0.2218, 0.2086, 0.4543], ["Ga", 0.9831, 0.481, 0.4461], ["Ga", 0.2624, 0.7654, 0.4536], ["Ga", 0.4577, 0.9932, 0.4561], ["Ga", 0.7807, 0.2663, 0.4474], ["Ga", 0.5151, 0.5103, 0.4561], ["Ga", 0.7365, 0.7282, 0.4455], ["As", 0.1294, 0.3666, 0.4083], ["As", 0.363, 0.1203, 0.4043], ["As", 0.1183, 0.8722, 0.4086], ["As", 0.3761, 0.6243, 0.4084], ["As", 0.6246, 0.3722, 0.4082], ["As", 0.8812, 0.1275, 0.4012], ["As", 0.6166, 0.8823, 0.4105], ["As", 0.8778, 0.6235, 0.4029], ["Ga", 0.0061, 0.2524, 0.3589], ["Ga", 0.2419, 0.9933, 0.3605], ["Ga", 0.0028, 0.7522, 0.36], ["Ga", 0.2519, 0.5006, 0.3624], ["Ga", 0.499, 0.2489, 0.3622], ["Ga", 0.7465, 0.9991, 0.3617], ["Ga", 0.4991, 0.7501, 0.3623], ["Ga", 0.7448, 0.4956, 0.3606], ["As", 0.125, 0.125, 0.3153], ["As", 0.375, 0.375, 0.3153], ["As", 0.125, 0.625, 0.3153], ["As", 0.375, 0.875, 0.3153], ["As", 0.625, 0.125, 0.3153], ["As", 0.875, 0.375, 0.3153], ["As", 0.625, 0.625, 0.3153], ["As", 0.875, 0.875, 0.3153], ["Ga", 0.0, 0.0, 0.2702], ["Ga", 0.25, 0.25, 0.2702], ["Ga", 0.0, 0.5, 0.2702], ["Ga", 0.25, 0.75, 0.2702], ["Ga", 0.5, 0.0, 0.2702], ["Ga", 0.75, 0.25, 0.2702], ["Ga", 0.5, 0.5, 0.2702], ["Ga", 0.75, 0.75, 0.2702], ["As", 0.125, 0.375, 0.2252], ["As", 0.375, 0.125, 0.2252], ["As", 0.125, 0.875, 0.2252], ["As", 0.375, 0.625, 0.2252], ["As", 0.625, 0.375, 0.2252], ["As", 0.875, 0.125, 0.2252], ["As", 0.625, 0.875, 0.2252], ["As", 0.875, 0.625, 0.2252], ["Ga", 0.0, 0.25, 0.1801], ["Ga", 0.25, 0.0, 0.1801], ["Ga", 0.0, 0.75, 0.1801], ["Ga", 0.25, 0.5, 0.1801], ["Ga", 0.5, 0.25, 0.1801], ["Ga", 0.75, 0.0, 0.1801], ["Ga", 0.5, 0.75, 0.1801], ["Ga", 0.75, 0.5, 0.1801], ["As", 0.125, 0.125, 0.1351], ["As", 0.375, 0.375, 0.1351], ["As", 0.125, 0.625, 0.1351], ["As", 0.375, 0.875, 0.1351], ["As", 0.625, 0.125, 0.1351], ["As", 0.875, 0.375, 0.1351], ["As", 0.625, 0.625, 0.1351], ["As", 0.875, 0.875, 0.1351], ["Ga", 0.9955, 0.0037, 0.0913], ["Ga", 0.2512, 0.2486, 0.0881], ["Ga", 0.9987, 0.4977, 0.0889], ["Ga", 0.253, 0.7517, 0.0927], ["Ga", 0.4957, 0.0042, 0.0879], ["Ga", 0.7465, 0.2558, 0.0892], ["Ga", 0.5034, 0.4957, 0.089], ["Ga", 0.7534, 0.7481, 0.089], ["As", 0.1195, 0.3695, 0.0414], ["As", 0.3743, 0.1296, 0.0379], ["As", 0.1331, 0.8833, 0.0516], ["As", 0.3771, 0.6313, 0.0472], ["As", 0.631, 0.3784, 0.0402], ["As", 0.8687, 0.1276, 0.0448], ["As", 0.6229, 0.8749, 0.0442], ["As", 0.8783, 0.6213, 0.0423], ["Ga", 0.0041, 0.2251, 0.9969], ["Ga", 0.2188, 0.0169, 0.0001], ["Ga", 0.0099, 0.764, 0.0083], ["Ga", 0.2706, 0.4879, 0.0066], ["Ga", 0.486, 0.2754, 0.9929], ["Ga", 0.7702, 0.9772, 0.0021], ["Ga", 0.5224, 0.7269, 0.0016], ["Ga", 0.7383, 0.5215, 0.9928], ["O", 0.6862, 0.4116, 0.6208], ["O", 0.4681, 0.7679, 0.9474], ["O", 0.4492, 0.6189, 0.5057], ["O", 0.0321, 0.9945, 0.6968], ["O", 0.0263, 0.2746, 0.7542], ["O", 0.4791, 0.3923, 0.5012], ["Sc", 0.1356, 0.6015, 0.7347], ["Al", 0.7064, 0.2796, 0.5913], ["Sc", 0.1012, 0.029, 0.5403], ["O", 0.2038, 0.3107, 0.8176], ["O", 0.449, 0.1021, 0.6378], ["Al", 0.3715, 0.3795, 0.6126], ["O", 0.8248, 0.1324, 0.7277], ["O", 0.8703, 0.3283, 0.6989], ["O", 0.8115, 0.6311, 0.6253], ["O", 0.1631, 0.2731, 0.9155], ["O", 0.4137, 0.994, 0.5668], ["Sc", 0.119, 0.5129, 0.6328], ["Al", 0.8655, 0.2722, 0.7524], ["O", 0.4797, 0.6227, 0.6569], ["O", 0.0987, 0.1376, 0.8589], ["Al", 0.0941, 0.0607, 0.6505], ["O", 0.0047, 0.9803, 0.9085], ["O", 0.4322, 0.3441, 0.6612], ["O", 0.5166, 0.8363, 0.5281], ["Sc", 0.1607, 0.8448, 0.9059], ["O", 0.9471, 0.2445, 0.9399], ["Al", 0.4904, 0.1465, 0.8981], ["O", 0.4707, 0.2776, 0.9313], ["O", 0.4349, 0.5024, 0.5858], ["Al", 0.3937, 0.1277, 0.7691], ["O", 0.7227, 0.536, 0.6978], ["O", 0.0233, 0.5247, 0.5007], ["O", 0.7557, 0.6203, 0.7786], ["Sc", 0.9692, 0.252, 0.601], ["O", 0.244, 0.0204, 0.6416], ["Sc", 0.9829, 0.9764, 0.8413], ["O", 0.4441, 0.9833, 0.7849], ["O", 0.6246, 0.1006, 0.8768], ["Al", 0.3344, 0.1041, 0.5964], ["Al", 0.3995, 0.8996, 0.9308], ["Al", 0.782, 0.6798, 0.5722], ["Al", 0.8255, 0.4784, 0.6067], ["O", 0.525, 0.7096, 0.7625], ["O", 0.3673, 0.749, 0.5853], ["O", 0.1287, 0.8841, 0.8385], ["O", 0.753, 0.3413, 0.7786], ["Al", 0.3963, 0.4971, 0.5311], ["O", 0.8447, 0.5442, 0.5543], ["Al", 0.5809, 0.6829, 0.9179], ["Sc", 0.3042, 0.9456, 0.8244], ["Al", 0.1594, 0.429, 0.9142], ["O", 0.4812, 0.2497, 0.7764], ["O", 0.7728, 0.9764, 0.9422], ["Al", 0.1469, 0.5821, 0.5267], ["Al", 0.5598, 0.9275, 0.5716], ["O", 0.7435, 0.7761, 0.5035], ["O", 0.834, 0.328, 0.5646], ["O", 0.4847, 0.5457, 0.907], ["O", 0.247, 0.4606, 0.5301], ["Sc", 0.5861, 0.444, 0.6774], ["O", 0.017, 0.489, 0.9121], ["O", 0.6244, 0.2575, 0.6904], ["O", 0.6896, 0.992, 0.5456], ["O", 0.6373, 0.6161, 0.4685], ["O", 0.2448, 0.1004, 0.7866], ["O", 0.654, 0.6271, 0.8671], ["Al", 0.3944, 0.4338, 0.9293], ["O", 0.6001, 0.9771, 0.6999], ["Sc", 0.1862, 0.7677, 0.6045], ["O", 0.2174, 0.3856, 0.6088], ["O", 0.1162, 0.1003, 0.4786], ["O", 0.8619, 0.3679, 0.8624], ["Al", 0.0274, 0.3253, 0.6971], ["Al", 0.6757, 0.8791, 0.6669], ["O", 0.6372, 0.6396, 0.9709], ["Al", 0.5909, 0.3552, 0.7787], ["O", 0.6021, 0.2277, 0.555], ["O", 0.3136, 0.6299, 0.7312], ["Sc", 0.8846, 0.7406, 0.7811], ["O", 0.2935, 0.414, 0.8794], ["O", 0.9406, 0.9624, 0.505], ["O", 0.3576, 0.1381, 0.8691], ["O", 0.6876, 0.7513, 0.701], ["O", 0.1149, 0.6225, 0.5802], ["O", 0.2199, 0.6624, 0.6574], ["O", 0.047, 0.3205, 0.547], ["O", 0.4068, 0.5424, 0.8187], ["Al", 0.3743, 0.9986, 0.6733], ["O", 0.6024, 0.8653, 0.6187], ["Al", 0.5315, 0.5322, 0.8535], ["Al", 0.1136, 0.1868, 0.7948], ["Al", 0.4864, 0.6509, 0.601], ["O", 0.3823, 0.26, 0.5754], ["O", 0.7918, 0.1894, 0.6271], ["Al", 0.2363, 0.232, 0.8666], ["O", 0.9626, 0.4228, 0.6259], ["O", 0.2927, 0.2454, 0.5045], ["O", 0.2487, 0.5062, 0.9487], ["O", 0.21, 0.7007, 0.5017], ["O", 0.8959, 0.8762, 0.9952], ["O", 0.0419, 0.8341, 0.6382], ["Al", 0.9794, 0.6346, 0.891], ["Al", 0.8095, 0.9031, 0.5254], ["O", 0.1037, 0.4599, 0.6976], ["O", 0.3872, 0.8509, 0.6927], ["O", 0.0615, 0.2131, 0.6591], ["O", 0.5569, 0.4741, 0.7427], ["Al", 0.3583, 0.6935, 0.6824], ["O", 0.8546, 0.8237, 0.5717], ["Al", 0.3541, 0.8587, 0.5394], ["O", 0.2648, 0.924, 0.9562], ["O", 0.5029, 0.013, 0.934], ["Al", 0.386, 0.6566, 0.7798], ["O", 0.9946, 0.076, 0.7885], ["O", 0.1854, 0.5577, 0.7988], ["Al", 0.4821, 0.2035, 0.6793], ["O", 0.3016, 0.7699, 0.8034], ["O", 0.8314, 0.8959, 0.6574], ["Al", 0.65, 0.1218, 0.5182], ["O", 0.8744, 0.3803, 0.4737], ["O", 0.5084, 0.1157, 0.4939], ["Sc", 0.5207, 0.8813, 0.7411], ["Al", 0.6418, 0.6142, 0.7407], ["Al", 0.0587, 0.1444, 0.9173], ["O", 0.6483, 0.8239, 0.8946], ["O", 0.872, 0.7439, 0.9114], ["Al", 0.7726, 0.7437, 0.8664], ["Al", 0.2067, 0.3077, 0.5517], ["Al", 0.6468, 0.9774, 0.9083], ["O", 0.3437, 0.8937, 0.4806], ["O", 0.6231, 0.6602, 0.5686], ["O", 0.0558, 0.777, 0.9518], ["O", 0.4097, 0.4176, 0.9871], ["O", 0.1048, 0.1098, 0.9732], ["O", 0.8481, 0.8534, 0.8329], ["Al", 0.9596, 0.8452, 0.6908], ["O", 0.0592, 0.7213, 0.7752], ["O", 0.8899, 0.8834, 0.7424], ["Al", 0.9346, 0.0287, 0.74], ["O", 0.7945, 0.4467, 0.9482], ["O", 0.8839, 0.6243, 0.846], ["O", 0.6048, 0.4178, 0.8306], ["Al", 0.9227, 0.9035, 0.6125], ["O", 0.9428, 0.6899, 0.7016], ["Al", 0.8027, 0.655, 0.6801], ["Al", 0.4486, 0.2468, 0.5218], ["Al", 0.9118, 0.8766, 0.9389], ["Sc", 0.7789, 0.4763, 0.8271], ["Al", 0.2729, 0.4527, 0.8239], ["Al", 0.893, 0.379, 0.9153], ["Al", 0.7707, 0.2137, 0.6815], ["Al", 0.583, 0.7002, 0.5145], ["O", 0.3895, 0.1133, 0.7127], ["O", 0.9972, 0.0406, 0.6013], ["O", 0.1195, 0.6849, 0.8736], ["O", 0.3308, 0.8746, 0.8821], ["O", 0.7639, 0.1539, 0.4867], ["O", 0.1999, 0.8952, 0.5558], ["Al", 0.1574, 0.7176, 0.8191], ["O", 0.1923, 0.1513, 0.5736], ["Al", 0.9227, 0.4178, 0.5275]]}, "definitions": "The barrier for holes is the channel's valence edge less the insulator's, and that for electrons is the insulator's conduction edge less the channel's. By our own rule, the glass's valence edge passes over one filled level for every 20 anions, which in oxides usually puts it 0.2 to 0.7 eV under the highest, and with nitrogen can put it further. Its conduction edge passes over up to as many empty levels that are spread over fewer than ten atoms.", "run_times": ["r²SCAN and HSE06 on the channel's crystal in our DFT code (8 atoms): 46 s on 16 vCPUs (Intel Xeon).", "melt, quench and vibrations of the glass with PET-MAD, 6 runs (125 atoms): 2,991 to 3,122 s each on 4 vCPUs (AMD EPYC).", "r²SCAN relaxation of the glass in our DFT code, 6 runs (125 atoms): 108 to 453 s each on 16 vCPUs (AMD EPYC, Intel Xeon).", "levels of the glass in our DFT code, once with HSE06 and twice with dielectric-dependent PBE0, 6 runs (125 atoms): 178 to 411 s each on 16 vCPUs (AMD EPYC, Intel Xeon).", "melt and quench of the insulator on the channel with PET-MAD, 10 runs (250 atoms): 623 to 1,320 s each on 16 vCPUs (AMD EPYC, Intel Xeon).", "r²SCAN relaxation of the stack in our DFT code, 10 runs (250 atoms): 153 to 406 s each on 16 vCPUs (AMD EPYC, Intel Xeon)."]}